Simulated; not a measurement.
{"formula": "AgMn2InS4", "space_group": "I-42m", "property": "relaxed structure and formation energy", "method": {"name": "r²SCAN", "program": "dft", "known_error": "On compounds other than oxides and halides in our tests, it missed measured formation enthalpies by 0.06 eV per atom and volumes by 1.6% on average. Its competing phases and elements may have used any of our builds. Put on one zero, their energies agreed within 0.13 meV per atom in nine of ten, but about one magnetic run in fifty ended in another state."}, "notes": ["A learned potential took the relaxation's first steps, and DFT finished it. No distortion of lower symmetry was looked for, except any that an order of spins or orbitals brings, so the crystal may be unstable against one.", "The hull is built from a list of measured and predicted phases of these elements, in the same method. Most of those were relaxed by a learned potential and then loosely by DFT, which in a few left the potential's cell as it was.", "In our tests the cohesive energies of 22 transition metals missed by 0.4 eV per atom on average, and a compound carries its elements' errors in proportion.", "Our list of phases has no other structure of this formula, so none was compared.", "r²SCAN can choose the wrong magnetic order, or give one to a crystal that really has none."], "caution": "Some of these results are doubtful; see the notes after them.", "values": {"formation_energy_eV_per_atom": -0.845, "energy_above_hull_meV_per_atom": 3, "cohesive_energy_eV_per_atom": 3.79, "band_gap_eV": 1.87, "gap_is_direct": true, "least_direct_gap_eV": 1.87, "density_g_per_cm3": 4.18, "volume_Å3_per_atom": 22.89, "magnetic_order": "antiferromagnetic", "kind_of_order_is_decided_in_this_method": true, "net_moment_μB_per_formula_unit": 0.0, "dimensions_of_bonding": 3, "is_polar": false, "nearest_neighbours_Å": {"Mn–S": 2.41, "In–S": 2.47, "Ag–S": 2.55}, "neighbours": {"Ag": "4 S at 2.55 Å [AgS₄ tetrahedron]", "Mn": "4 S at 2.41 Å [MnS₄ tetrahedron, angles 107 to 114°]", "In": "4 S at 2.47 Å [InS₄ tetrahedron]", "S": "2 Mn at 2.41 Å, 1 In at 2.47 Å and 1 Ag at 2.55 Å"}, "lowest_mixture_of_other_formulas": [{"formula": "MnS", "space_group": "F-43m", "share_of_atoms": 0.5, "formation_energy_eV_per_atom": -1.12, "structure_is_from": "the Materials Project"}, {"formula": "AgInS2", "space_group": "I-42d", "share_of_atoms": 0.5, "formation_energy_eV_per_atom": -0.576, "structure_is_from": "the Materials Project"}], "energy_above_that_mixture_meV_per_atom": 3}, "structure": {"cell": {"a": 5.713, "c": 11.222}, "sites": [["Ag", "2a", 0, 0, 0], ["Mn", "4d", 0, 0.5, 0.25], ["In", "2b", 0, 0, 0.5], ["S", "8i", 0.2442, 0.2442, 0.367]], "relaxed_in": "r²SCAN", "before_relaxation": {"source": "a calculated one from the Alexandria database", "space_group": "I-42m", "cell": {"a": 5.767, "c": 11.285}, "sites": [["Ag", "2a", 0, 0, 0], ["Mn", "4d", 0, 0.5, 0.25], ["In", "2b", 0, 0, 0.5], ["S", "8i", 0.2448, 0.2448, 0.3668]]}}, "notes_on_the_results": {"notes": ["Through its 4 S, Ag shares corners with 8 Mn and 4 In. Through its 4 S, Mn shares corners with 4 Ag, 4 Mn (Mn–S–Mn 114°) and 4 In. Through its 4 S, In shares corners with 4 Ag and 8 Mn.", "The formation energy is relative to fcc Ag, antiferromagnetic δ-Mn (lower in r²SCAN than its usual form), tetragonal In and orthorhombic S₈.", "The MnS in the mixture lies 45 meV per atom below its usual form, which is in space group Fm-3m (COD 9008675).", "The band gap is direct, at Γ.", "Without a U, the gap in r²SCAN of a compound with moments on an open d shell can be several times too narrow."]}, "run_times": {"relaxation_and_ground_state": ["The learned potential PET-OMat, first guess at the structure, which DFT may not use (8 atoms): 12 s on 4 vCPUs (AMD EPYC).", "r²SCAN single point, 11 runs (spin-polarised): from 10 s (8 atoms, 5×5×5 k-mesh, light settings) to 35 s (16 atoms, 64 k-points, light settings) on 4 vCPUs (AMD EPYC), summing to 3.6 min.", "r²SCAN single point (16 atoms, 64 k-points, spin-polarised, light settings): 17 s on 16 vCPUs (AMD EPYC).", "r²SCAN relaxation (8 atoms, 5×5×5 k-mesh, spin-polarised, 5 steps): 12 s on 16 vCPUs (AMD EPYC).", "r²SCAN relaxation (8 atoms, 75 k-points, spin-polarised, 5 steps): 22 s on 4 vCPUs (AMD EPYC).", "r²SCAN single point with band energies (8 atoms, 200 k-points, bands at 49 k-points, spin-polarised): 15 s on 16 vCPUs (AMD EPYC).", "r²SCAN single point with band energies (8 atoms, 200 k-points, bands at 3 k-points, spin-polarised): 20 s on 4 vCPUs (AMD EPYC).", "Together these used 30 vCPU-minutes."]}}